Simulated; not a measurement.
{"material": "amorphous SiO₂/largely crystalline HfO₂ with an oxide layer of Nd", "family": "dipole layers between amorphous silica and largely crystalline hafnia", "design": {"dopant": "Nd", "codopant": null, "share": 50}, "added_cations_1e14_per_cm2": {"Nd": 7.26}, "method": "Learned potentials made this structure. NEP89 quenched the two films, and PET-MAD relaxed them, and then, with every mass set to 25 u, melted the middle of the stack at 5000 K, held it at 3200 K for 4.5 ps, cooled it to 1400 K in 9 ps and then to 100 K, and relaxed it. r²SCAN in our DFT code at 500 eV (PAW, Γ point, dipole correction) then relaxed it for up to 12 steps, towards 0.12 eV/Å. Atoms tagged 0 stayed where the potentials put them, and those tagged 2 moved as one body. The undoped stacks' and crystalline oxides' values were calculated beforehand in our DFT code, with the same PAW files. A threshold shift is the vacuum step of a blank, which is the same stack with a layer of HfO₂, less this stack's. The learned potential is poor for open 4f shells, so it melted La in place of Nd, and only the DFT relaxation tells the two apart. There Nd is trivalent, with its 4f electrons held in the core, so their levels are left out of the gap.", "check_against_measurements": "This method missed its check: for six elements, differences between mean shifts were 0.32 V off, where 0.25 was allowed and predicting no change gives 0.44. That supports a large change's direction, and not its size. The other quantities are unchecked. No measured shift was compared for Nd.", "limits": "There is no silicon channel, gate metal or fixed charge, and the layer was put at the interface by hand. The potentials have no explicit long-range electrostatics. PET-MAD's energies favour large dipoles more than r²SCAN's do, so it probably exaggerates differences between layers. The slab's free faces can set its gap. The melt's height is fixed by an assumed volume for each oxide, which the added thickness mostly repeats.", "note": "This is one small glass. Its step scatters from glass to glass by 0.6 to 1.2 V, depending on the layer, so only the mean of many is a prediction. A state's shares are as our DFT code divides it among the atoms, and another division would give other shares.", "caution": "Some of these results are doubtful; see the notes after them.", "zero_of_the_shifts": "The blank only adds HfO₂ to HfO₂, which should shift nothing, yet its vacuum step lies 0.26 ± 0.05 V from that of the stack with no layer, for an unknown cause. So the zero of these shifts is unsure by about that much, and those from the blank were mostly more negative than the measured ones.", "threshold_shift_of_all_cells_V": {"mean": -0.508, "standard_error": 0.069, "cells": 127, "mean_from_the_stack_with_no_layer": -0.242}, "r2SCAN": {"vacuum_step_hafnia_less_silica_eV": 0.453, "slab_gap_eV": 3.655, "highest_filled_state_shares": {"O": 0.95, "Si": 0.0, "Hf": 0.05, "Nd": 0.0}, "lowest_empty_state_shares": {"O": 0.66, "Si": 0.15, "Hf": 0.02, "Nd": 0.17}, "threshold_shift_V": -2.358, "largest_force_left_eV_per_angstrom": 0.089, "dopants": {"Nd": {"effective_coordination_number": 4.93, "oxygen_bond_angstrom": 2.352, "share_of_its_oxygens_on_Si": 0.53, "share_of_its_oxygens_on_Hf": 0.56}}, "Si_O_Si_bridges": 41, "oxygens_on_one_Si": 15, "O_O_bonds": 0}, "structure_from_the_learned_potentials": {"cell_angstrom": [10.5, 10.5, 30.0], "elements": "O O O O O Si O Si O O O O Si O Si O Si O Si O O O O Si O Si Si Si O Si O O O Si O Si Si O Si Si O O Si O O Si O Si O O O O O O O Si Si O O O O Si O O O O O O Si O O Si O Hf O O O O Hf Hf O O Hf O O Hf O O Hf O Hf O O O O O Hf O Hf O O O O O O O Hf O O O Hf Hf Hf O O Hf O Hf Hf O O O Hf Hf Hf O O O O O O Hf Hf Hf O O Hf O O O O O O Hf O O Nd O O Nd O O Nd O O Nd O O Nd Nd Nd Nd O O", "tags": "00010111010101100110000000010110111000000010110111001100010111111011110112222121121122112121222212112222122121122112121222111122211211121111121211111111111111111111", "positions_angstrom": [[1.98, 3.914, 8.23], [7.871, 2.614, 8.348], [5.545, 5.747, 6.852], [5.233, 8.166, 10.708], [4.013, 0.08, 6.272], [6.182, 5.936, 15.784], [3.229, 4.494, 10.742], [1.049, 1.676, 12.394], [9.98, 6.447, 5.47], [0.596, 3.422, 15.809], [4.756, 4.007, 8.62], [6.651, 0.948, 12.167], [0.583, 4.335, 8.96], [7.131, 9.785, 9.998], [3.66, 8.325, 11.309], [0.914, 9.46, 9.21], [7.845, 2.907, 6.733], [1.267, 0.939, 10.929], [2.089, 0.017, 9.873], [8.814, 4.104, 6.212], [8.344, 1.584, 5.898], [6.611, 7.559, 8.529], [1.002, 4.284, 5.817], [5.262, 9.753, 6.888], [1.362, 9.98, 6.696], [8.335, 0.04, 6.42], [10.143, 5.045, 6.311], [7.28, 4.79, 11.469], [5.351, 8.254, 6.265], [3.39, 2.638, 13.924], [6.604, 10.115, 19.148], [2.798, 0.661, 8.524], [2.047, 8.138, 15.227], [7.754, 0.147, 11.235], [2.424, 1.417, 17.736], [9.176, 7.733, 6.109], [5.084, 4.227, 7.05], [10.095, 8.07, 7.406], [2.203, 3.553, 6.642], [0.196, 9.522, 7.761], [6.27, 3.27, 6.482], [4.989, 9.603, 8.475], [5.903, 2.375, 12.315], [9.394, 0.018, 7.675], [8.657, 1.329, 10.558], [4.687, 4.095, 10.226], [2.123, 1.965, 6.337], [1.936, 4.546, 11.761], [8.292, 9.576, 12.311], [5.857, 5.133, 10.731], [6.756, 10.362, 6.759], [8.835, 9.25, 5.491], [1.479, 5.84, 12.658], [4.045, 8.03, 12.856], [10.26, 2.956, 9.133], [2.582, 0.539, 6.925], [6.294, 7.138, 6.982], [2.533, 7.41, 10.668], [7.734, 7.048, 6.301], [3.07, 4.05, 13.189], [8.322, 4.021, 10.484], [0.566, 8.196, 14.565], [6.939, 3.614, 12.588], [0.94, 3.266, 12.038], [3.226, 9.834, 10.8], [10.331, 5.324, 7.913], [5.095, 2.669, 10.938], [0.841, 5.092, 10.363], [8.769, 2.686, 9.674], [2.41, 1.492, 13.312], [3.7, 4.014, 6.234], [6.005, 8.781, 9.425], [7.326, 8.534, 15.305], [1.855, 7.33, 23.002], [5.352, 0.648, 24.529], [0.104, 0.961, 22.703], [5.351, 3.455, 24.467], [3.993, 3.518, 18.361], [8.856, 2.08, 22.997], [8.895, 7.485, 16.215], [5.092, 10.445, 16.271], [1.852, 0.648, 24.524], [3.637, 8.275, 20.172], [4.964, 2.215, 13.621], [5.356, 8.708, 24.476], [5.356, 7.332, 23.006], [3.387, 6.484, 19.111], [9.178, 9.747, 19.98], [3.606, 9.996, 24.101], [1.943, 7.518, 20.966], [0.106, 9.998, 24.099], [7.799, 5.821, 15.632], [3.604, 0.962, 22.709], [8.855, 5.895, 24.527], [5.35, 5.894, 24.529], [7.109, 8.74, 22.524], [6.213, 9.169, 17.286], [0.104, 6.214, 22.707], [2.109, 3.305, 17.09], [5.5, 7.836, 20.795], [1.853, 5.894, 24.523], [3.604, 6.215, 22.707], [1.851, 3.455, 24.462], [7.104, 6.216, 22.714], [7.952, 2.42, 15.133], [3.598, 3.484, 22.512], [0.102, 4.744, 24.092], [7.128, 2.394, 18.553], [0.104, 8.735, 22.521], [3.429, 2.792, 15.52], [8.437, 0.85, 18.792], [3.6, 4.744, 24.093], [5.353, 2.08, 23.0], [4.356, 9.004, 18.384], [1.333, 8.339, 18.265], [7.106, 9.998, 24.105], [5.512, 2.261, 20.875], [1.853, 2.08, 22.993], [7.071, 3.396, 20.323], [1.858, 8.706, 24.471], [8.853, 3.456, 24.466], [0.099, 3.486, 22.509], [1.397, 6.265, 18.301], [4.766, 5.312, 18.225], [0.575, 8.81, 20.188], [8.389, 7.255, 20.844], [7.102, 3.489, 22.514], [7.105, 0.965, 22.716], [8.856, 8.707, 24.479], [10.241, 1.385, 13.271], [7.859, 7.813, 18.077], [7.103, 4.745, 24.098], [8.72, 6.194, 19.172], [7.282, 8.83, 20.506], [0.006, 6.825, 19.751], [8.859, 0.649, 24.526], [0.022, 3.04, 20.113], [10.168, 1.783, 18.627], [8.946, 4.418, 19.996], [7.836, 0.152, 16.974], [8.676, 2.044, 20.785], [3.613, 8.738, 22.519], [0.574, 8.652, 13.035], [8.856, 7.334, 23.007], [1.672, 2.214, 20.874], [6.448, 5.142, 19.33], [0.373, 7.364, 11.205], [10.132, 9.115, 15.601], [2.318, 9.909, 20.12], [3.102, 6.189, 14.441], [10.218, 6.779, 14.744], [5.544, 7.0, 16.882], [2.721, 9.822, 16.943], [2.593, 5.408, 16.786], [7.909, 6.108, 12.124], [9.484, 4.054, 14.572], [5.616, 4.562, 16.429], [5.505, 6.204, 14.342], [5.992, 2.174, 16.396], [6.503, 7.841, 13.025], [3.54, 1.569, 19.88], [8.686, 0.27, 14.592], [1.142, 4.235, 18.797], [9.913, 6.153, 17.427]]}, "structure_after_r2SCAN": {"cell_angstrom": [10.5, 10.5, 30.0], "elements": "O O O O O Si O Si O O O O Si O Si O Si O Si O O O O Si O Si Si Si O Si O O O Si O Si Si O Si Si O O Si O O Si O Si O O O O O O O Si Si O O O O Si O O O O O O Si O O Si O Hf O O O O Hf Hf O O Hf O O Hf O O Hf O Hf O O O O O Hf O Hf O O O O O O O Hf O O O Hf Hf Hf O O Hf O Hf Hf O O O Hf Hf Hf O O O O O O Hf Hf Hf O O Hf O O O O O O Hf O O Nd O O Nd O O Nd O O Nd O O Nd Nd Nd Nd O O", "tags": "00010111010101100110000000010110111000000010110111001100010111111011110112222121121122112121222212112222122121122112121222111122211211121111121211111111111111111111", "positions_angstrom": [[1.98, 3.914, 8.23], [7.871, 2.614, 8.348], [5.545, 5.747, 6.852], [5.314, 8.308, 10.712], [4.013, 0.08, 6.272], [6.208, 5.599, 15.366], [3.196, 4.369, 10.696], [0.99, 1.677, 12.308], [9.98, 6.447, 5.47], [0.598, 3.078, 15.502], [4.756, 4.007, 8.62], [6.646, 0.871, 12.021], [0.583, 4.335, 8.96], [7.251, 9.815, 9.817], [3.711, 8.35, 11.259], [0.914, 9.46, 9.21], [7.845, 2.907, 6.733], [1.214, 1.015, 10.816], [2.081, 0.035, 9.871], [8.814, 4.104, 6.212], [8.344, 1.584, 5.898], [6.611, 7.559, 8.529], [1.002, 4.284, 5.817], [5.262, 9.753, 6.888], [1.362, 9.98, 6.696], [8.335, 0.04, 6.42], [10.143, 5.045, 6.311], [7.26, 4.781, 11.417], [5.351, 8.254, 6.265], [3.392, 2.5, 13.784], [6.59, 9.828, 18.736], [2.798, 0.661, 8.524], [2.053, 7.936, 14.946], [7.79, 0.115, 11.132], [2.383, 1.093, 17.422], [9.176, 7.733, 6.109], [5.084, 4.227, 7.05], [10.095, 8.07, 7.406], [2.203, 3.553, 6.642], [0.196, 9.522, 7.761], [6.27, 3.27, 6.482], [4.989, 9.603, 8.475], [5.951, 2.31, 12.208], [9.394, 0.018, 7.675], [8.7, 1.333, 10.537], [4.68, 4.059, 10.214], [2.123, 1.965, 6.337], [1.961, 4.505, 11.765], [8.274, 9.502, 12.181], [5.809, 5.124, 10.733], [6.756, 10.362, 6.759], [8.835, 9.25, 5.491], [1.678, 5.904, 12.535], [4.067, 7.981, 12.784], [10.26, 2.956, 9.133], [2.582, 0.539, 6.925], [6.294, 7.138, 6.982], [2.704, 7.42, 10.457], [7.734, 7.048, 6.301], [3.046, 3.954, 13.14], [8.308, 4.042, 10.418], [0.576, 8.024, 14.29], [6.984, 3.55, 12.499], [0.863, 3.3, 12.067], [3.182, 9.864, 10.838], [10.331, 5.324, 7.913], [5.148, 2.623, 10.836], [0.838, 5.079, 10.357], [8.774, 2.691, 9.665], [2.38, 1.411, 13.132], [3.7, 4.014, 6.234], [6.062, 8.824, 9.388], [7.346, 8.303, 14.957], [1.862, 6.958, 22.507], [5.36, 0.274, 24.035], [0.112, 0.588, 22.208], [5.359, 3.082, 23.973], [4.012, 3.17, 18.018], [8.863, 1.707, 22.502], [8.914, 7.189, 15.856], [5.05, 10.171, 15.884], [1.86, 0.275, 24.03], [3.641, 7.954, 19.745], [4.962, 2.111, 13.458], [5.363, 8.335, 23.981], [5.363, 6.959, 22.511], [3.442, 6.152, 18.713], [9.19, 9.431, 19.522], [3.613, 9.623, 23.606], [1.939, 7.142, 20.46], [0.114, 9.625, 23.604], [7.828, 5.516, 15.272], [3.611, 0.589, 22.215], [8.862, 5.522, 24.032], [5.357, 5.521, 24.034], [7.116, 8.367, 22.03], [6.189, 8.889, 16.89], [0.112, 5.841, 22.212], [2.046, 2.978, 16.812], [5.511, 7.49, 20.317], [1.86, 5.521, 24.028], [3.611, 5.842, 22.212], [1.858, 3.082, 23.967], [7.111, 5.842, 22.219], [7.876, 2.098, 14.824], [3.605, 3.111, 22.017], [0.109, 4.371, 23.597], [7.119, 2.095, 18.105], [0.111, 8.362, 22.026], [3.467, 2.483, 15.367], [8.45, 0.565, 18.393], [3.608, 4.372, 23.598], [5.36, 1.707, 22.506], [4.366, 8.7, 17.962], [1.447, 8.058, 17.874], [7.113, 9.625, 23.61], [5.526, 1.899, 20.401], [1.86, 1.706, 22.499], [7.052, 3.084, 19.864], [1.865, 8.333, 23.976], [8.86, 3.083, 23.971], [0.107, 3.113, 22.014], [1.45, 6.004, 17.988], [4.755, 4.962, 17.799], [0.586, 8.54, 19.78], [8.379, 6.892, 20.397], [7.11, 3.116, 22.02], [7.112, 0.592, 22.221], [8.863, 8.334, 23.984], [10.167, 1.362, 13.145], [7.801, 7.508, 17.705], [7.11, 4.372, 23.603], [8.71, 5.865, 18.734], [7.286, 8.471, 20.012], [-0.042, 6.616, 19.287], [8.866, 0.276, 24.032], [0.013, 2.738, 19.697], [10.142, 1.543, 18.144], [8.94, 4.105, 19.58], [7.796, -0.129, 16.578], [8.666, 1.702, 20.307], [3.62, 8.365, 22.025], [0.586, 8.664, 12.82], [8.863, 6.961, 22.512], [1.658, 1.873, 20.401], [6.448, 4.822, 18.882], [0.573, 7.341, 11.046], [10.153, 8.893, 15.38], [2.354, 9.608, 19.756], [3.237, 6.077, 14.302], [10.202, 6.63, 14.344], [5.519, 6.679, 16.422], [2.756, 9.552, 16.59], [2.618, 5.117, 16.437], [7.899, 6.112, 11.996], [9.41, 3.642, 14.3], [5.618, 4.228, 15.992], [5.562, 5.915, 13.92], [5.955, 1.868, 16.085], [6.496, 7.741, 12.858], [3.536, 1.239, 19.489], [8.722, -0.009, 14.39], [1.143, 3.98, 18.469], [9.937, 5.874, 17.013]]}, "notes_on_the_results": {"known_limit": "Where our DFT code holds a lanthanide's 4f shell in the core, it uses pslibrary's PAW files with an added f projector. That projector was set by agreement with VASP, so a repeat in VASP isn't wholly independent. "}, "run_times": ["melt and quench of 2 cells with the learned potential PET-MAD, 64 runs (164 atoms): 2,869 to 5,592 s each on 4 vCPUs (AMD EPYC, Intel Xeon).", "r²SCAN relaxation in our DFT code, 127 runs (164 atoms): 146 to 1,504 s each on 16 vCPUs (AMD EPYC, Intel Xeon).", "HSE06 single point in our DFT code, 4 runs (164 atoms): 504 to 680 s each on 16 vCPUs (AMD EPYC, Intel Xeon)."]}